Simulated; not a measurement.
{"formula": "SrMg2Bi2", "space_group": "P-3m1", "property": "point defect", "of": {"defect": "interstitial Sr"}, "method": {"name": "r²SCAN+rVV10 supercell at one k-point, searched from several starting structures in PBEsol, corrected for its size, and set against HSE06's band edges", "program": "VASP 6.6.1, with our DFT code for the band edges and the permittivity, and pydefect 0.10.1 for the correction"}, "notes": ["Charges from +2 to 0 were calculated, in a supercell of 50 atoms whose images lie 11.5 Å apart. There, at one mean-value k-point, away from Γ, VASP relaxed six defect structures with PBEsol, and then, with r²SCAN+rVV10, the best at each charge that the defect held. A relaxation stops, often at its first step in the second functional, once it is predicted to gain under 4 meV more in the first or 8 meV in the second, and that gain is counted. One that runs out of steps may have up to 50 meV left. The size correction (after Kumagai and Oba) uses a static permittivity of 15.0 to 16.3 by axis.", "Only its likeliest places were calculated, so a lower one may have been missed. Only the nearest neighbours are listed, so longer bonds may be left out.", "The remaining notes are on the crystal's structure and ground state.", "The ground state's two gaps alone don't show whether spin–orbit coupling has inverted the bands.", "Without spin–orbit coupling, the gap in r²SCAN+rVV10 of a compound of Pb, Bi or Po can be far wider than the real one, as it is in PbTe and Bi₂Te₃.", "With spin–orbit coupling a gap in r²SCAN+rVV10 is usually too narrow, unless the bands are inverted, so it needn't be nearer the real one than the gap without."], "caution": "Some of these results are doubtful; see the notes after them.", "structure": {"cell": {"a": 4.798, "c": 7.936}, "sites": [["Sr", "1a", 0, 0, 0], ["Mg", "2d", "1/3", "2/3", 0.3742], ["Bi", "2d", "1/3", "2/3", 0.7467]], "relaxed_in": "r²SCAN+rVV10", "starting_structure": "a calculated one from the Materials Project"}, "values": {"host_band_gap_eV": 1.13, "stable_charges": [2, 1, 0], "further_charges_may_be_stable": true, "transition_levels": [{"charges": "+2/+1", "above_valence_band_eV": 1.11, "below_conduction_band_eV": 0.02, "kind": "shallow donor"}, {"charges": "+1/0", "above_valence_band_eV": 1.12, "below_conduction_band_eV": 0.0, "kind": "shallow donor"}], "formation_energy_with_fermi_level_at_valence_band_top_eV": {"+2": 0.08, "+1": 1.19, "0": 2.31}, "formation_energy_with_fermi_level_in_mid_gap_eV": 1.21, "growth_for_these_energies": {"favours_the_defect": "most", "chemical_potentials_from_elements_at_0_K_eV": {"Sr": -1.07}, "in_equilibrium_with": ["elemental Mg", "solid Sr₂MgBi₂ from OQMD"]}, "opposite_growth": {"chemical_potentials_from_elements_at_0_K_eV": {"Sr": -2.73}, "in_equilibrium_with": ["elemental Bi", "solid Mg₃Bi₂ from the Materials Project"], "adds_to_formation_energy_eV": 1.66}}, "ground_state": {"method": "r²SCAN+rVV10", "program": "our DFT code", "energy_above_hull_meV_per_atom": 0, "magnetic_order": "none"}, "notes_on_the_results": {"notes": ["Aligned by the mean electrostatic potential, HSE06's valence-band top lies 0.15 eV below r²SCAN+rVV10's, and its conduction-band bottom 0.12 eV below r²SCAN+rVV10's, whose gap is 1.10 eV with the supercell's settings. These values leave out spin–orbit coupling, which narrows the ground state's gap by 0.57 eV. Unless it is said below, a deep level stays put while those edges move, so its depth changes by that edge's shift.", "The level (+2/+1) is shallow: no deeper state of its electron was found by a search that began in PBEsol, and a hydrogen-like model with a calculated band mass of 0.089 free-electron masses binds it by roughly 0.02 eV. The level (+1/0) is shallow: no deeper state of its electron was found by a search that began in PBEsol, and a hydrogen-like model with a calculated band mass of 0.089 free-electron masses binds it by under 0.01 eV.", "At a charge of +2, it has 6 Mg at 3.22 Å, 6 Bi at 3.36 Å and 2 Sr at 4.04 Å.", "From its element at 0 K, whatever else that would form, it costs 1.08 eV less.", "No run was made at a negative charge, since the search stops where PBEsol shows no level of the defect's own for more electrons, so such a state isn't ruled out."], "on_the_method": {"known_error": "This sort of defect wasn't checked systematically, but donors' levels deeper than 0.1 eV were 0.4 eV from measured ones on average, and anion vacancies' 0.6 eV; formation energies were 0.5 eV off for Schottky and Frenkel pairs, nearly all in halides, and a like calculation of neutral oxygen vacancies was 0.8 eV off."}}, "run_times": {"this_property": ["Our DFT code, r²SCAN single point, 2 runs (5 atoms): 4 s (75 k-points) and 8 s (288 k-points) on 4 vCPUs (AMD EPYC).", "Our DFT code, r²SCAN single point with band energies, 2 runs (5 atoms, 75 k-points): 6 s (bands at 19 k-points) and 8 s (bands at 68 k-points) on 4 vCPUs (AMD EPYC).", "Our DFT code, HSE06 single point with band energies (5 atoms, 144 k-points, bands at 1 k-point): 36 s on 16 vCPUs (AMD EPYC).", "Our DFT code, r²SCAN single point with band energies (5 atoms, 144 k-points, bands at 4 k-points): 7 s on 4 vCPUs (AMD EPYC).", "Our DFT code, r²SCAN DFPT Γ-point phonons, permittivity and Born charges with their ground state (5 atoms, 196 k-points, 847-point k-mesh for the density and further k-points of its own for the field's response): 48 s on 16 vCPUs (AMD EPYC).", "pydefect, finite-size charge corrections, 5 runs: 2 s each on 4 vCPUs (AMD EPYC), summing to 10 s.", "Its runs, timed or not, include those on the perfect crystal, and any on an element, but not those behind its hull of competing phases."]}}